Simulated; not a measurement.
{"subject": "Segregation of Zn in place of Al to the Σ3 (112)[1-10] symmetric tilt boundary of RhAl (CsCl type)", "series": ["Guests in place of Al at the Σ3 (112)[1-10] symmetric tilt boundary of RhAl (CsCl type), in which the guest changes", "Zn in place of Al at the grain boundaries of RhAl (CsCl type), in which the boundary changes"], "method": "Plane-wave PAW r²SCAN, at a cutoff of 450 eV, with no spin–orbit coupling, zero-point energy or entropy. The periodic cell has 192 sites and one guest for every 0.87 nm² of the boundary, 9.9 Å from its images. Its size is fixed, and its second boundary, whose atoms are held, is 14.8 Å away. The learned potential PET-MAD proposed forms at the boundary from 30 starts. r²SCAN relaxed 3 of those forms, mostly the likeliest to be lowest. The perfect crystal, in a cell of 128 sites, was searched likewise. Throughout, the perfect crystal included, the guest replaces one Al atom. It may prefer another sort of site, which isn't compared here. A guest beside a vacancy wasn't tried, and a large one may lie lower there. Relaxations ran to 0.015 eV/Å, looser than the program's default, on 4 k-points with a Gaussian smearing of 0.25 eV. Each energy is a single point on 22 k-points, at a smearing of 0.15 eV, with a search for lower electronic states, extrapolated to no smearing. In those the program solves a few k-points and interpolates to the rest, which isn't its default, and the search's trials take a coarser mesh. The other cells' meshes are about as dense. The other methods are such single points on r²SCAN's lowest structures, scaled to their own volume of RhAl: PBEsol (360 eV, lengths × 0.9977) and RPBE (360 eV, lengths × 1.0142). Neighbours are an element's atoms up to 1.25 times as far as its nearest. A segregation energy is a form's energy less that of the guest's lowest form in the perfect crystal, so a negative one means that the boundary binds it. Whether the guest would dissolve or precipitate isn't tested.", "known_errors": "In our tests on 6 cases in conducting compounds, twice the area moved the lowest segregation energy by 0.03 eV on average (3% of the mean size, and at most 0.05 eV), and the change in the work of separation by 0.02 eV on average (2% of the mean size, and at most 0.03 eV). Harder searches on other potentials found a form over 0.05 eV lower, in the bulk or at the boundary, in 1 of 20 random cases, and on the faces in 1 of 20. The wider cells were of NiAl, RuAl and TiN, the searches were in those, ZrN and TaN, and neither had a silicide or an antisite.", "lab_check": "Too few measurements could be compared to pass or fail our segregation energies in conducting compounds. Against the only one, a loosely measured free energy in NiAl, r²SCAN bound the guest too strongly, by 438% of the measured size.", "clean_boundary": {"method": "r²SCAN", "crystal": "CsCl type", "sigma": 3, "disorientation_deg": 60.0, "energy_J_m2": 0.646, "excess_volume_A": 0.18, "work_of_separation_J_m2": 3.93, "roomiest_hole_radius_A": 1.9, "roomiest_hole_radius_in_the_bulk_A": 1.67, "repeat_in_coincidence_cells": 1, "found_by": "A search of 1,212 trials on interatomic potentials, ranked by the learned PET-MAD, varied the grains' slide, the boundary's number of atoms and its repeat, at the crystal's composition. r²SCAN relaxed the lowest candidates, and this is the lowest of those that ended soundly, or the simplest that ties with it."}, "in_the_perfect_crystal": [{"form": "in place of Al", "r²SCAN": {"site_without_the_guest": {"neighbours": "8 Rh at a mean 2.58 Å and 6 Al at a mean 2.98 Å", "Voronoi_volume_A3": 13.2}, "guest_to_neighbours_A": {"Rh": [2.6, 2.6, 2.6, 2.6, 2.6, 2.6, 2.6, 2.6], "Al": [2.96, 2.96, 2.96, 2.96, 2.96, 2.96]}, "guest_Voronoi_volume_A3": 13.4, "largest_move_of_the_host_A": 0.02, "guest_Bader_charge_e": 0.45}}], "at_the_boundary": [{"form": "in place of Al, 1.3 Å from the plane", "such_places_per_nm2": 9.2, "r²SCAN": {"site_without_the_guest": {"neighbours": "7 Rh at a mean 2.59 Å and 6 Al at a mean 2.93 Å", "Voronoi_volume_A3": 13.7}, "guest_to_neighbours_A": {"Al": [2.59, 2.94, 2.94, 2.99, 3.0, 3.0], "Rh": [2.59, 2.6, 2.6, 2.64, 2.64, 2.67, 2.67]}, "guest_Voronoi_volume_A3": 13.9, "largest_move_of_the_host_A": 0.06, "guest_Bader_charge_e": 0.29, "segregation_energy_eV": -0.01}}, {"form": "in place of Al, 2.5 Å from the plane (the tightest site)", "such_places_per_nm2": 9.2, "r²SCAN": {"site_without_the_guest": {"neighbours": "8 Rh at a mean 2.59 Å and 6 Al at a mean 2.98 Å", "Voronoi_volume_A3": 13.3}, "guest_to_neighbours_A": {"Rh": [2.57, 2.57, 2.59, 2.62, 2.64, 2.64, 2.64, 2.64], "Al": [2.91, 2.91, 2.98, 2.99, 2.99, 3.02]}, "guest_Voronoi_volume_A3": 13.5, "largest_move_of_the_host_A": 0.04, "guest_Bader_charge_e": 0.44, "segregation_energy_eV": 0.16}}, {"form": "in place of Al, on the plane (the roomiest site)", "such_places_per_nm2": 4.6, "r²SCAN": {"site_without_the_guest": {"neighbours": "8 Rh at a mean 2.64 Å and 6 Al at a mean 3.03 Å", "Voronoi_volume_A3": 14.2}, "guest_to_neighbours_A": {"Rh": [2.61, 2.62, 2.67, 2.68, 2.68, 2.68, 2.68, 2.69], "Al": [3.01, 3.01, 3.01, 3.01, 3.02, 3.02]}, "guest_Voronoi_volume_A3": 14.4, "largest_move_of_the_host_A": 0.04, "guest_Bader_charge_e": 0.44, "segregation_energy_eV": 0.2}}], "lowest_form": {"segregation_energy_eV": {"r²SCAN": -0.01, "PBEsol": -0.02, "RPBE": -0.02}, "agreement": "In r²SCAN, PBEsol and RPBE the value is within 0.05 eV of zero."}, "cohesion": {"method": "The cell is parted at the weakest cut that was found for the clean boundary (others may be as weak) by 13 Å of vacuum, with a dipole correction, and relaxed. The change in the work of separation is the guest's energy on the faces less that in its lowest form at the boundary (Rice and Wang's measure), so a positive one strengthens it and a negative one embrittles it. This is ideal brittle parting, with no plasticity, and it matters only as far as the guest gathers there. r²SCAN relaxed 3 of the potential's forms on the faces.", "lab_check": "Too few measurements could be compared to pass or fail our changes to cohesion in conducting compounds. r²SCAN had the right sign for 0 of 2 guests that mechanical tests find to strengthen NiAl's boundaries, or for 2 of 2 with the guest left where the cut finds it. No other compound was checked.", "with_the_guest_in_its_lowest_form_on_or_just_under_either_face": {"form": "in place of Al, in the outermost plane of a face that ends in Al and Rh", "r²SCAN": {"site_without_the_guest": {"neighbours": "5 Rh at a mean 2.55 Å and 3 Al at a mean 2.92 Å"}, "guest_to_neighbours_A": {"Rh": [2.58, 2.59, 2.62, 2.64, 2.65], "Al": [2.94, 2.94, 2.97]}, "largest_move_of_the_host_A": 0.07, "guest_Bader_charge_e": 0.3, "change_in_work_function_eV": 0.0, "segregation_energy_eV": -0.03}, "change_in_work_of_separation_eV_per_guest": {"r²SCAN": -0.02, "PBEsol": 0.0, "RPBE": -0.16}, "at_this_coverage": {"r²SCAN": {"J_m2": 0.0, "percent_of_the_clean_work": -0.1}}, "agreement": "In RPBE it lowers the work of separation of the boundary. In r²SCAN and PBEsol the value is within 0.05 eV of zero. They span 0.16 eV, or 100% of the largest."}, "with_the_guest_left_where_that_cut_finds_it": "the same form"}, "structure": {"about": "The lowest form at the boundary, relaxed in r²SCAN, in Å, from the guest outwards. The boundary is normal to z.", "cell": [[8.425, 5.159, 0.0], [-8.425, 5.159, 0.0], [0.0, 0.0, 29.547]], "atoms": "Zn 0.00 0.00 0.00; Al 0.00 -0.01 2.59; Rh 0.00 -2.59 -0.09; Rh 2.11 0.88 -1.24; Rh -2.12 0.88 -1.23; Rh 0.00 -0.83 -2.50; Rh 0.00 2.64 -0.09; Rh -2.15 -0.88 1.30; Rh 2.15 -0.88 1.30; Al -2.09 -1.68 -1.19; Al 2.09 -1.68 -1.19; Al 0.00 1.74 -2.43; Al -2.10 1.72 1.27; Al 2.11 1.72 1.27; Rh 0.00 -2.57 2.66; Rh 0.00 2.59 2.65; Al 0.00 -3.41 -2.44; Al -4.21 0.00 -0.06; Al 4.21 0.00 -0.06; Al 2.10 0.04 -3.66; Al -2.10 0.04 -3.66; Al -2.10 -3.44 1.28; Al -2.11 3.47 -1.20; Al 2.11 3.47 -1.20; Al 2.11 -3.44 1.28; Rh 2.10 0.87 3.79; Rh -2.10 0.87 3.79; Al 2.11 -1.70 3.76; Al -2.11 -1.70 3.76; Rh -4.21 -2.56 -0.09; Rh 4.21 -2.56 -0.09; Rh 2.11 -2.55 -3.67; Rh -2.11 -2.55 -3.67; Rh 4.21 -0.83 -2.49; Al 4.22 0.00 2.62; Al -4.22 0.00 2.62; Rh -4.21 -0.83 -2.49; Rh 0.00 0.91 -4.89; Rh 2.10 2.62 -3.68; Rh -2.11 2.62 -3.68; Rh 0.00 4.34 -2.50; Rh 0.00 -0.83 5.05; Al 0.00 -5.15 -0.06; Al 0.00 -1.68 -4.88; Al 4.20 1.75 -2.44; Al -4.21 1.75 -2.44; Al 0.00 1.74 5.00; Al -2.10 3.46 3.76; Al 2.10 3.46 3.76; Rh -4.21 -2.57 2.65; Rh 4.22 -2.57 2.65; Al 0.00 5.15 2.62; Al 0.00 3.48 -4.89; Al 0.00 -3.41 5.01; Rh 0.00 -4.25 -4.89; Rh 6.31 0.87 -1.23; Rh -6.31 0.87 -1.23; Rh -6.31 -0.86 1.29; Rh 6.32 -0.86 1.28; Rh 2.10 -0.81 -6.10; Rh -2.11 -0.81 -6.10; Rh 4.21 0.90 -4.89; Rh -4.21 0.90 -4.89; Al 2.10 0.04 6.22; Al -2.11 0.04 6.22; Rh 4.21 -0.83 5.06; Rh -4.21 -0.83 5.06; Rh 0.00 4.33 5.06; Al 4.21 -1.68 -4.89; Al -4.21 -1.68 -4.89; Al 2.10 1.76 -6.10; Al -2.11 1.76 -6.10; Al 4.21 1.74 5.01; Al -4.21 1.74 5.01; Rh 2.10 -2.55 6.23; Rh -2.11 -2.55 6.23; Rh 2.10 2.61 6.23; Rh -2.11 2.61 6.23; Al 2.10 -3.39 -6.10; Al -2.11 -3.39 -6.10; Al 6.32 0.04 -3.66; Al -6.32 0.04 -3.66; Al 0.00 0.05 -7.31; Rh 6.32 0.87 3.79; Rh -6.32 0.87 3.79; Rh 0.00 0.90 7.45; Al 0.00 -1.68 7.45; Rh 0.00 -2.53 -7.31; Rh 0.00 2.63 -7.32; Al 0.00 3.48 7.45; Al 4.21 0.05 -7.31; Al -4.22 0.05 -7.31; Rh 0.00 -4.26 7.46; Rh 4.21 0.90 7.46; Rh -4.21 0.90 7.46; Al 4.21 -1.68 7.46; Al -4.21 -1.68 7.46; Rh 4.21 -2.53 -7.31; Rh -4.22 -2.53 -7.31; Rh 6.32 -0.81 -6.11; Rh -6.32 -0.81 -6.11; Rh 2.10 0.92 -8.54; Rh -2.11 0.92 -8.54; Al 6.32 0.04 6.23; Al -6.32 0.04 6.23; Al 0.00 -5.11 -7.31; Rh 2.10 -0.82 8.67; Al 2.10 -1.67 -8.54; Rh -2.11 -0.82 8.67; Al -2.11 -1.67 -8.54; Al 2.10 1.76 8.67; Al -2.11 1.76 8.67; Al 2.10 3.49 -8.55; Al -2.11 3.49 -8.55; Al 2.10 -3.40 8.67; Al -2.11 -3.40 8.67; Rh -0.01 -0.80 -9.71; Al 0.00 0.05 9.88; Al 0.00 1.78 -9.76; Rh 0.00 -2.54 9.88; Rh 0.00 2.62 9.88; Al 0.00 -3.38 -9.76; Rh 4.21 -0.80 -9.72; Rh -4.22 -0.80 -9.72; Rh -0.01 4.36 -9.72; Rh 6.31 0.92 -8.54; Rh -6.32 0.92 -8.54; Al 4.21 0.05 9.88; Al -4.22 0.05 9.88; Rh 6.32 -0.82 8.67; Rh -6.32 -0.82 8.67; Al 4.21 1.78 -9.76; Al -4.22 1.78 -9.76; Rh 4.21 -2.54 9.88; Rh -4.22 -2.54 9.88; Al 0.00 -5.11 9.88; Al 2.10 0.07 -11.01; Al -2.11 0.07 -11.01; Rh 2.10 0.91 11.10; Rh -2.11 0.91 11.10; Al 2.10 -1.67 11.11; Al -2.11 -1.67 11.11; Rh 2.10 -2.50 -10.98; Rh -2.11 -2.50 -10.98; Rh 2.10 2.66 -10.98; Rh -2.11 2.66 -10.98; Al 2.10 3.49 11.11; Al -2.11 3.49 11.11; Rh -0.01 0.93 -12.12; Al -0.01 -1.63 -12.15; Rh -0.01 -0.80 12.28; Al 0.00 1.78 12.33; Al -0.01 3.53 -12.15; Al 6.31 0.07 -11.01; Al -6.32 0.07 -11.01; Al 0.00 -3.38 12.33; Rh 6.31 0.91 11.10; Rh -6.32 0.91 11.10; Rh -0.01 -4.22 -12.12; Rh 4.21 0.93 -12.12; Rh -4.22 0.93 -12.12; Al 4.21 -1.63 -12.15; Al -4.22 -1.63 -12.15; Rh 4.21 -0.80 12.28; Rh -4.22 -0.80 12.28; Rh -0.01 4.35 12.28; Al 4.21 1.78 12.33; Al -4.22 1.78 12.33; Rh 2.10 -0.76 -13.49; Rh -2.11 -0.76 -13.49; Al 2.10 0.07 13.57; Al -2.11 0.07 13.57; Al 2.10 1.81 -13.49; Al -2.11 1.81 -13.49; Rh 2.10 -2.50 13.54; Rh -2.11 -2.50 13.54; Rh 2.10 2.66 13.54; Rh -2.11 2.66 13.54; Al 2.10 -3.35 -13.49; Al -2.11 -3.35 -13.49; Rh -0.01 0.93 14.68; Al -0.01 -1.63 14.72; Rh 6.31 -0.76 -13.49; Rh -6.33 -0.76 -13.49; Al 6.31 0.07 13.57; Al -6.32 0.07 13.57; Al -0.01 3.53 14.72; Rh -0.01 -4.22 14.68; Rh 4.21 0.93 14.68; Rh -4.22 0.93 14.68; Al 4.21 -1.63 14.72; Al -4.22 -1.63 14.72"}, "run_times": ["relaxations with the learned potential PET-MAD, which propose the guest's sites, 3 runs (128 to 192 atoms): 47 to 152 s each on 16 vCPUs (AMD EPYC, Intel Xeon).", "r²SCAN relaxation, 7 runs (128 to 192 atoms): 104 to 412 s each on 8 vCPUs (AMD EPYC, Intel Xeon).", "r²SCAN single point, with a search for lower electronic states, in the DFT code (128 atoms): 32 s on one H100.", "r²SCAN single point, with a search for lower electronic states, in the DFT code, 5 runs (128 to 192 atoms): 417 to 1,374 s each on 16 vCPUs (AMD EPYC, Intel Xeon).", "PBEsol stresses of the perfect crystal, for its lattice, in the DFT code (2 atoms): 10 s on 16 vCPUs (AMD EPYC).", "PBEsol single point, with a search for lower electronic states, in the DFT code, 3 runs (128 to 192 atoms): 81 to 604 s each on 16 vCPUs (Intel Xeon).", "PBEsol single point, with a search for lower electronic states, in the DFT code, 3 runs (128 to 192 atoms): 21 to 28 s each on one H100.", "RPBE stresses of the perfect crystal, for its lattice, in the DFT code (2 atoms): 8 s on 16 vCPUs (AMD EPYC).", "RPBE single point, with a search for lower electronic states, in the DFT code, 3 runs (128 to 192 atoms): 94 to 2,076 s each on 16 vCPUs (AMD EPYC, Intel Xeon).", "RPBE single point, with a search for lower electronic states, in the DFT code, 2 runs (128 to 192 atoms): 17 to 28 s each on one H200.", "r²SCAN single point, with a search for lower electronic states, in the DFT code, 2 runs (192 atoms): 46 to 66 s each on one H200.", "r²SCAN relaxation (192 atoms): 16 s on one H100.", "r²SCAN relaxation, 4 runs (192 atoms): 218 to 546 s each on 16 vCPUs (AMD EPYC, Intel Xeon).", "RPBE single point, with a search for lower electronic states, in the DFT code (192 atoms): 38 s on one H100."]}